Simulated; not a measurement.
{"formula": "Sc4PtGe3", "space_group": "Pmm2", "property": "band gap", "method": {"name": "HSE06, without phonons or spin–orbit coupling", "program": "dft", "known_error": "In our tests HSE06 closed several narrow gaps, of up to 0.3 eV, and an optical one of 0.75 eV. A zero can also be false where the real crystal has a lower symmetry."}, "structure": {"cell": {"a": 3.901, "b": 3.867, "c": 10.163}, "sites": [["Sc", "1a", 0, 0, 0], ["Sc", "1b", 0, 0.5, 0.2809], ["Sc", "1c", 0.5, 0, 0.5086], ["Sc", "1d", 0.5, 0.5, 0.7811], ["Pt", "1a", 0, 0, 0.7323], ["Ge", "1b", 0, 0.5, 0.5535], ["Ge", "1c", 0.5, 0, 0.233], ["Ge", "1d", 0.5, 0.5, 0.0598]], "relaxed_in": "r²SCAN", "starting_structure": "a calculated one from the Alexandria database"}, "values": {"band_gap_eV": 0.0, "band_gap_with_spin_orbit_eV": null}, "ground_state": {"method": "r²SCAN", "program": "dft", "energy_above_hull_meV_per_atom": 37, "band_gap_eV": 0.0, "band_gap_with_spin_orbit_eV": 0.0, "magnetic_order": "none"}, "notes_on_the_results": {"notes": ["HSE06 with spin–orbit coupling wasn't run, since so plain a metal would have no gap with it either."]}, "run_times": {"this_property": ["HSE06 single point with band energies (8 atoms, 147 k-points, bands at 13 k-points): 33 s on 16 vCPUs (AMD EPYC)."]}}